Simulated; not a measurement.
{"formula": "Ra2CeNbO6", "space_group": "C2/m", "property": "relaxed structure and formation energy", "method": {"name": "r²SCAN+U (U = 1 eV on Ce)", "program": "dft", "known_error": "On oxides and halides of Ce and uranium in our tests, it missed measured formation enthalpies by 0.04 eV per atom on average."}, "notes": ["The values with spin–orbit coupling rest on a further run, with no atom moved and the spins started along c. All the others leave it out.", "The hull is built from a list of measured and predicted phases of these elements, in the same method. Most of those were relaxed by a learned potential and then loosely by DFT, which in a few left the potential's cell as it was.", "The energies of the metals with a U, and of O₂, F₂ and Cl₂, each have a shift that is fitted to measured formation enthalpies.", "A label such as O1 counts that element's sites, in the structure's order.", "The formation energy is relative to bcc Ra, Ce's fitted energy, bcc Nb and O₂'s fitted energy.", "Nearly all the compounds of Ra from which the hull is built are copies of like elements' compounds, so a missing competing phase is likelier than usual.", "Radium has no stable isotope, so this crystal is radioactive.", "The electrons with a U may settle in several states, and this is the lowest that a search found in this cell. The moment on Ce is the spin alone, without the orbital moment, which opposes the spin and is usually larger.", "The formation energy isn't corrected for spin–orbit coupling.", "In our tests on UO₂, CeO₂ and CeF₃, the gap in r²SCAN+U was about 1 to 3 eV too narrow (against the measured gaps in Chen and Kaltsoyannis, J. Phys. Chem. C 126, 11426, 2022; Lukens et al., Chemical Science, 2023; and Itoh et al., Journal of Luminescence, 2009).", "r²SCAN+U can choose the wrong magnetic order, or give one to a crystal that really has none."], "caution": "Some of these results are doubtful; see the notes after them.", "values": {"formation_energy_eV_per_atom": -3.349, "energy_above_hull_meV_per_atom": 0, "band_gap_eV": 0.47, "gap_is_direct": true, "least_direct_gap_eV": 0.47, "density_g_per_cm3": 7.84, "volume_Å3_per_atom": 16.54, "magnetic_order": "ferromagnetic", "kind_of_order_is_decided_in_this_method": false, "net_moment_μB_per_formula_unit": 1.0, "band_gap_with_spin_orbit_eV": 0.43, "dimensions_of_bonding": 3, "is_polar": false, "nearest_neighbours_Å": {"Nb–O": 2.0, "Ce–O": 2.36, "Ra–O": 2.9}, "neighbours": {"Ra": "12 O at 2.90 to 3.29 Å [RaO₁₂ cuboctahedron]", "Ce": "6 O at 2.36 Å [CeO₆ octahedron]", "Nb": "6 O (2 at 2.00 and 4 at 2.01 Å) [NbO₆ octahedron]", "O1": "1 Nb at 2.00 Å, 1 Ce at 2.36 Å and 4 Ra (1 at 2.90, 2 at 3.09 and 1 at 3.29 Å)", "O2": "1 Nb at 2.01 Å, 1 Ce at 2.36 Å and 4 Ra at 2.98 to 3.20 Å"}, "shortest_distances_of_other_pairs_Å": {"Ra–Nb": 3.77, "Ra–Ce": 3.77}, "lowest_mixture_of_other_formulas": [{"formula": "Ra4Nb2O9", "space_group": "P6_3/m", "share_of_atoms": 0.75, "formation_energy_eV_per_atom": -3.139, "structure_is_by_analogy": true}, {"formula": "Ce2O3", "space_group": "Ia-3", "share_of_atoms": 0.25, "formation_energy_eV_per_atom": -3.795, "structure_is_from": "the Materials Project"}], "energy_above_that_mixture_meV_per_atom": -45}, "structure": {"cell": {"a": 10.666, "b": 6.156, "c": 6.177, "beta": 125.32}, "sites": [["Ra", "4i", 0.2496, 0, 0.7489], ["Ce", "2a", 0, 0, 0], ["Nb", "2d", 0, 0.5, 0.5], ["O", "4i", 0.2708, 0, 0.2389], ["O", "8j", 0.0164, 0.2699, 0.2876]], "relaxed_in": "r²SCAN+U (U = 1 eV on Ce)", "before_relaxation": {"source": "a guess, made by putting other elements into another crystal's structure, with its cell estimated from like compounds, by learned potentials and a fit to DFT's volumes", "space_group": "C2/m", "cell": {"a": 10.634, "b": 6.141, "c": 6.182, "beta": 125.31}, "sites": [["Ra", "4i", 0.2482, 0, 0.743], ["Ce", "2a", 0, 0, 0], ["Nb", "2d", 0, 0.5, 0.5], ["O", "4i", 0.2697, 0, 0.2026], ["O", "8j", 0.0363, 0.266, 0.3072]]}}, "notes_on_the_results": {"notes": ["DFT reaches this structure both by itself and after a learned potential has taken the relaxation's first steps. No distortion of lower symmetry was looked for, except any that an order of spins or orbitals brings, so the crystal may be unstable against one.", "Another state ties with parallel spins, which are shown by convention.", "The lowest orders that were compared lie within 1 meV per magnetic atom of each other, so in this method the crystal would order only below about 10 K, if at all, unless other pairs of spins couple more strongly.", "Through its 12 O, Ra shares faces with 6 Ra, 4 Ce and 4 Nb, and corners with 12 Ra. Through its 6 O, Ce shares faces with 8 Ra, and corners with 6 Nb. Through its 6 O, Nb shares faces with 8 Ra, and corners with 6 Ce.", "Another structure of this formula, one built by analogy with a form of Ba₂PrNbO₆, in space group R-3, is level with the crystal, and has nearly the same volume.", "The relaxed crystal is itself among the listed phases, one built by analogy with a form of Ba₂CeNbO₆.", "The magnetic order is undecided, since the lowest states are too close to rank with confidence.", "Occupations of the f shells' natural orbitals, out of 1 for each spin, with U = 1 eV on Ce: Ce, majority 0.99, 0.04 × 3, 0.01 × 3 and minority 0.03 × 3, 0.01 × 3, 0.00.", "The band gap is direct, at the zone-boundary point k = (1, 0, 0). Both edges of the gap belong to the majority spin. The valence bands are as high at a point near k = (1, 0.44, −0.5), to within 0.01 eV. Here k is in the reciprocal axes of the conventional cell."]}, "run_times": {"relaxation_and_ground_state": ["The learned potential PET-MAD, first guess at the structure, which DFT may not use (10 atoms): 9 s on 4 vCPUs (AMD EPYC).", "r²SCAN+U single point, 12 runs: from 20 s (10 atoms, 3×3×3 k-mesh, spin-polarised, light settings) to 89 s (10 atoms, 60 k-points, spin-polarised) on 4 vCPUs (Intel Xeon), summing to 9.4 min.", "r²SCAN+U single point, 5 runs (spin-polarised): from 23 s (20 atoms, 32 k-points, light settings) to 54 s (20 atoms, 108 k-points) on 16 vCPUs (Intel Xeon), summing to 3.2 min.", "r²SCAN+U search for the lowest filling of the orbitals, 3 runs (10 atoms, 16 k-points, spin-polarised, light settings): 16 to 27 s each on 4 vCPUs (Intel Xeon), summing to 69 s.", "r²SCAN+U relaxation, 2 runs (10 atoms, spin-polarised): 89 s (60 k-points, 5 steps) and 3.3 min (6×6×6 k-mesh, 11 steps) on 16 vCPUs (Intel Xeon).", "r²SCAN+U single point with band energies, 2 runs (10 atoms, 6×6×6 k-mesh, spin-polarised): 47 s (bands at 55 k-points) and 70 s (bands at 240 k-points) on 16 vCPUs (Intel Xeon).", "r²SCAN+U single point with band energies (10 atoms, 4×4×4 k-mesh, bands at 17 k-points, spin-polarised): 53 s on 4 vCPUs (Intel Xeon).", "r²SCAN+U+SOC single point with band energies (10 atoms, 4×4×4 k-mesh, bands at 17 k-points): 2.1 min on 16 vCPUs (Intel Xeon).", "Together these used 4.0 vCPU-hours."]}}